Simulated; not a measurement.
{"formula": "GeAsP", "space_group": "C2", "property": "electric field gradients and quadrupole couplings", "method": {"name": "r²SCAN+rVV10", "program": "dft", "known_error": "In our tests on 74 crystals, 83 quadrupole couplings of various elements lay typically 10% from the measured ones, and within 25% four times in five, though small ones can be far off."}, "notes": ["The gradients are for atoms at rest. Vzz is the tensor's principal value of largest size. A coupling is the size of eQVzz/h, for the isotope's tabulated quadrupole moment Q (Stone, IAEA, INDC(NDS)-0833, 2021).", "The remaining notes are on the crystal's structure and ground state.", "The gap in r²SCAN+rVV10 is typically 20 to 30% too narrow, by our tests."], "caution": "Some of these results are doubtful; see the notes after them.", "structure": {"cell": {"a": 12.807, "b": 5.036, "c": 5.041, "beta": 110.36}, "sites": [["Ge", "4c", 0.2499, 0, 0.246], ["As", "4c", 0.1217, 0.6594, 0.2969], ["P", "4c", 0.1329, 0.3314, 0.9783]], "relaxed_in": "r²SCAN+rVV10", "starting_structure": "a calculated one from the Alexandria database"}, "values": {"sites": {"Ge": {"Vzz_1e21_V_per_m2": 3.05, "asymmetry": 0.0, "isotope": "73Ge", "quadrupole_coupling_size_MHz": 14.5, "highest_NQR_line_MHz": 2.41}, "As": {"Vzz_1e21_V_per_m2": -13.1, "asymmetry": 1.0, "isotope": "75As", "quadrupole_coupling_size_MHz": 98.9, "highest_NQR_line_MHz": 57.1}, "P": {"Vzz_1e21_V_per_m2": -7.14, "asymmetry": 0.61}}}, "ground_state": {"method": "r²SCAN+rVV10", "program": "dft", "energy_above_hull_meV_per_atom": 60, "magnetic_order": "none"}, "notes_on_the_results": {"notes": ["By Löwdin's projections, As's p orbital along the axis of Vzz holds 1.31 electrons, and the two across it 1.00 each on average. These counts move charge from anions to cations, so they compare only between sites with like neighbours, and to about 0.03 electron. In our tests such counts followed large changes of a gradient, but not always those of about 10%.", "Where the asymmetry is near 1, Vzz's sign and axis say little."]}, "run_times": {"this_property": ["r²SCAN+rVV10 single point with electric field gradients (6 atoms, 243 k-points): 21 s on 4 vCPUs (AMD EPYC).", "r²SCAN+rVV10 single point (6 atoms, 243 k-points): 29 s on 4 vCPUs (AMD EPYC).", "Together these used 3.3 vCPU-minutes."]}}